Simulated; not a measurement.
{"formula": "Bi3GaS6", "space_group": "Cmc2_1", "property": "point defect", "of": {"defect": "Fe on Ga's site"}, "method": {"name": "HSE06 supercell at one k-point, with the atoms held where r²SCAN+rVV10 left them after a search in PBEsol, and corrected for its size", "program": "VASP 6.6.1, with our DFT code for the band gap and the permittivities, and pydefect 0.10.1 for the correction", "known_error": "Twelve levels of V to Ni in five semiconductors, none an oxide or halide, lay 0.2 eV too near the valence band on average and up to 0.75."}, "notes": ["Charges from +3 to −3 were calculated, in a supercell of 60 atoms whose images lie 10.9 Å apart. There, at one mean-value k-point, away from Γ, VASP relaxed 38 defect structures with PBEsol, and then, with r²SCAN+rVV10, the best at each charge that the defect held. A relaxation stops, often at its first step in the second functional, once it is predicted to gain under 4 meV more in the first or 8 meV in the second, and that gain is counted. One that runs out of steps may have up to 50 meV left. The size correction (after Kumagai and Oba) uses a static permittivity of 40 to 90 by axis.", "Only the nearest neighbours are listed, so longer bonds may be left out.", "The remaining notes are on the crystal's structure and ground state.", "Without spin–orbit coupling, the gap in r²SCAN+rVV10 of a compound of Pb, Bi or Po can be far wider than the real one, as it is in PbTe and Bi₂Te₃.", "With spin–orbit coupling a gap in r²SCAN+rVV10 is usually too narrow, so it needn't be nearer the real one than the gap without."], "values": {"host_band_gap_eV": 2.14, "stable_charges": [3, 2, 1, 0, -1], "transition_levels": [{"charges": "+3/+2", "above_valence_band_eV": null, "below_conduction_band_eV": null}, {"charges": "+2/+1", "above_valence_band_eV": null, "below_conduction_band_eV": null}, {"charges": "+1/0", "above_valence_band_eV": null, "below_conduction_band_eV": null}, {"charges": "0/-1", "above_valence_band_eV": 1.26, "below_conduction_band_eV": 0.88}]}, "structure": {"cell": {"a": 10.984, "b": 13.597, "c": 6.538}, "sites": [["Bi", "4a", 0, 0.1019, 0], ["Bi", "8b", 0.1861, 0.3959, 0.0706], ["Ga", "4a", 0, 0.3022, 0.6146], ["S", "4a", 0, 0.2798, 0.2744], ["S", "4a", 0, 0.4553, 0.7572], ["S", "8b", 0.1608, 0.028, 0.2877], ["S", "8b", 0.1639, 0.2353, 0.7826]], "relaxed_in": "r²SCAN+rVV10", "starting_structure": "a calculated one from the Alexandria database"}, "ground_state": {"method": "r²SCAN+rVV10", "program": "our DFT code", "energy_above_hull_meV_per_atom": 34, "magnetic_order": "none"}, "notes_on_the_results": {"notes": ["VASP then ran HSE06 on six of the defect's structures and on the perfect cell, with the atoms held. Those are the states that were stable in r²SCAN or might become so, with any other spin that lay lowest in PBEsol but that neither of the two could hold, and the hybrid hasn't tested any other charge. The valence-band top is the perfect cell's highest level, moved by r²SCAN's step from its k-point to the true top, and the gap of 2.1 eV is HSE06's by our DFT code. These values leave out spin–orbit coupling, which narrows the ground state's gap by 0.51 eV.", "As the Fermi level rises through the gap, the defect's charge goes from +3 to +2, then +1, then 0, then −1. (0/−1) lies 1.26 eV above the valence-band top and 0.88 eV below the conduction-band bottom.", "At a charge of −1, with four unpaired electrons and 94% of the atoms' spin on one Fe, it has 4 S at 2.27 to 2.30 Å, where Ga had 4 S at 2.24 to 2.30 Å. At a charge of 0, with five unpaired electrons and 85% of the atoms' spin on one Fe, it has 4 S at 2.24 to 2.28 Å, where Ga had 4 S at 2.24 to 2.30 Å. At a charge of +1, with four unpaired electrons and 91% of the atoms' spin on one Fe, it has 4 S at 2.17 to 2.21 Å, where Ga had 4 S at 2.24 to 2.30 Å. At a charge of +2, with three unpaired electrons and 88% of the atoms' spin on one Fe, it has 4 S at 2.11 to 2.13 Å, where Ga had 4 S at 2.24 to 2.30 Å. At a charge of +3, with two unpaired electrons and 82% of the atoms' spin on one Fe, it has 4 S at 2.03 to 2.08 Å, where Ga had 4 S at 2.24 to 2.30 Å.", "In HSE06 some of the charge is in a band at a charge of −2, so that state is left out.", "Where Fe has a partly filled d or f shell, its levels are less sure, since its structures and spins come from semilocal functionals, and a hybrid too can misplace such a shell. That near the valence-band top, and at so high a charge, (+3/+2) and (+2/+1) may not lie in the gap at all, given the error of the correction for the cell's size.", "The charges +2 and +1 came out stable by no more than this method's error, so they may not all be stable.", "At least one of VASP's SCFs in the hybrid diverged. Our script discards such an SCF and tries again, with gentler mixing or else by direct minimisation (ALGO = All), which the inputs here may not show. A retry can fail too, or end in an electronic state that isn't the lowest.", "With two or more holes, this defect may have a lower structure than the search found, since the atoms around it can then bond or move in more ways than were tried. So the values that this is likeliest to change aren't given, and the others are for the structures that were found."]}, "run_times": {"this_property": ["Our DFT code, r²SCAN single point, 2 runs (20 atoms): 16 s (24 k-points) and 53 s (90 k-points) on 4 vCPUs (AMD EPYC).", "Our DFT code, r²SCAN single point with band energies, 2 runs (20 atoms, 24 k-points): 20 s (bands at 36 k-points) and 21 s (bands at 50 k-points) on 16 vCPUs (AMD EPYC).", "Our DFT code, r²SCAN single point with band energies (20 atoms, 24 k-points, bands at 7 k-points): 23 s on 4 vCPUs (AMD EPYC).", "Our DFT code, HSE06 single point with band energies (20 atoms, 36 k-points, bands at 6 k-points): 2.6 min on 32 vCPUs (Intel Xeon).", "Our DFT code, r²SCAN single point with band energies (20 atoms, 54 k-points, bands at 4 k-points): 37 s on 4 vCPUs (Intel Xeon).", "Our DFT code, r²SCAN DFPT Γ-point phonons, permittivity and Born charges with their ground state (20 atoms, 36 k-points, further k-points of its own for the field's response): 2.5 min on 16 vCPUs (Intel Xeon).", "Our DFT code, r²SCAN DFPT Γ-point phonons with their ground state (20 atoms, 120 k-points): 8.0 min on 16 vCPUs (Intel Xeon).", "pydefect, finite-size charge corrections, 47 runs: 1 to 3 s each on 4 vCPUs, summing to 1.7 min.", "Its runs, timed or not, include those on the perfect crystal, and the semilocal search for the defect's structures."]}}